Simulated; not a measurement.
{"material": "amorphous Hf₀.₇B₀.₃O₁.₈₅ on 4H-SiC", "family": "amorphous insulators on GaN and silicon carbide", "design": {"channel": "4H-SiC", "host": "Hf", "guest": "B", "share": 0.3, "nitrogen": 0}, "what": "one periodic stack of amorphous Hf₀.₇B₀.₃O₁.₈₅ and 4H-SiC(0001), with two interfaces", "formula": "Hf24B10C120H24O75Si120", "method": "Quenched from the melt with the learned potential PET-MAD, and partly relaxed in r²SCAN with the channel's inner planes held. The barriers use this stack's line-up, HSE06 edges for the channel, and dielectric-dependent PBE0 edges for the vibrating glass. The channel is two mirrored halves, whose backs are capped with hydrogen and face each other across a gap.", "check_against_measurements": {"summary": "Barriers for holes were compared with 18 photoemission values from three groups, mostly of simple oxides on GaN. A change of insulator within one group's values was 0.63 eV off, against 1.03 eV for predicting no change, but among the metal oxides alone it was hardly better than predicting no change. Barriers for electrons failed the same check (1.6 eV off, no better than no change), and oxynitrides, the interface's own dipole and the other properties are unchecked.", "properties": {"barrier for holes": {"bar": "missed, with an error in a change of 0.63 eV, where 0.5 was allowed and predicting no change gives 1.03", "least_change_taken_as_resolved": "0.65 eV"}}, "failed": {"barrier for electrons": "an error in a change of 1.63 eV, against a bar of 0.50 and 1.60 for predicting no change"}}, "known_limit": "Against 12 measured cases on GaN and SiC, ten of this method's conduction edges were within about 0.8 eV, as often high as low. MgO's was about 3 eV too low, and that of an oxide of Al and Ti 1.5 eV too high. So a change in the barrier for electrons between insulators was no better than predicting none.", "caveats": ["By our own rule, a cell is partly crystallised if its cations' strongest Bragg peak is over half a perfect crystal's. Glassy ones have 0.15 to 0.4 of it, and some lie between.", "The hybrid's gaps of these glasses can miss those of real films by about 2 eV either way. Silica's is 9.9 eV against a measured 8.9 (Afanas'ev and Stesmans, 2000), and MgO's barriers on GaN are 2.3 eV for holes and 0.1 for electrons, against a measured 1.2 and 2.8 (Supardan and colleagues, 2019)."], "against_photoemission": "This very pair wasn't compared. In the check's HfO₂ on 4H-SiC, the insulator's conduction edge over the channel's valence edge is 0.23 eV above one group's measured value, and the barrier for holes is 0.57 eV above one group's measured value. This design may miss by another amount.", "quench_ps": 13.8, "partly_crystallised": false, "strongest_bragg_peak_of_the_cations": 0.206, "barriers_ev": {"electrons": 1.547, "holes": 2.126}, "r2scan_gap_at_one_k_point_ev": 2.353, "largest_force_left_ev_angstrom": 0.05, "structure_from_learned_potential": {"lattice_angstrom": [[9.228, 5.328, 0.0], [-9.228, 5.328, 0.0], [0.0, 0.0, 43.868]], "sites_fractional": [["Si", 0.0008, 0.4977, 0.6226], ["Si", 0.1681, 0.8372, 0.6256], ["Si", 0.9937, 0.9939, 0.6244], ["Si", 0.1661, 0.3331, 0.6245], ["Si", 0.3325, 0.6671, 0.6239], ["Si", 0.3351, 0.1661, 0.6256], ["Si", 0.5038, 0.5024, 0.6284], ["Si", 0.6616, 0.8377, 0.624], ["Si", 0.4994, 0.9982, 0.6232], ["Si", 0.6685, 0.3332, 0.6249], ["Si", 0.8372, 0.6645, 0.6228], ["Si", 0.836, 0.1675, 0.6249], ["C", 0.1661, 0.6688, 0.6106], ["C", 0.3343, 0.0007, 0.6103], ["C", 0.1646, 0.164, 0.6119], ["C", 0.3353, 0.4995, 0.6116], ["C", 0.4963, 0.8316, 0.6088], ["C", 0.5009, 0.3351, 0.6119], ["C", 0.6682, 0.6696, 0.6123], ["C", 0.8317, 0.9998, 0.6101], ["C", 0.6679, 0.1659, 0.6109], ["C", 0.8338, 0.4976, 0.6091], ["C", 0.0016, 0.8339, 0.6099], ["C", 0.0009, 0.3319, 0.6093], ["Si", 0.1667, 0.6676, 0.5673], ["Si", 0.3334, 0.0001, 0.5673], ["Si", 0.1662, 0.1661, 0.5678], ["Si", 0.3341, 0.4997, 0.5679], ["Si", 0.4991, 0.8328, 0.5665], ["Si", 0.5, 0.3339, 0.5682], ["Si", 0.6663, 0.6669, 0.568], ["Si", 0.833, 1.0, 0.5671], ["Si", 0.667, 0.1667, 0.5675], ["Si", 0.8332, 0.4993, 0.5667], ["Si", 0.0006, 0.8337, 0.567], ["Si", 0.0, 0.3328, 0.5668], ["C", 0.1667, 0.5, 0.5531], ["C", 0.3333, 0.8333, 0.5531], ["C", 0.1667, 1.0, 0.5531], ["C", 0.3333, 0.3333, 0.5531], ["C", 0.5, 0.6667, 0.5531], ["C", 0.5, 0.1667, 0.5531], ["C", 0.6667, 0.5, 0.5531], ["C", 0.8333, 0.8333, 0.5531], ["C", 0.6667, 1.0, 0.5531], ["C", 0.8333, 0.3333, 0.5531], ["C", 0.0, 0.6667, 0.5531], ["C", 0.0, 0.1667, 0.5531], ["Si", 0.1667, 0.5, 0.5099], ["Si", 0.3333, 0.8333, 0.5099], ["Si", 0.1667, 1.0, 0.5099], ["Si", 0.3333, 0.3333, 0.5099], ["Si", 0.5, 0.6667, 0.5099], ["Si", 0.5, 0.1667, 0.5099], ["Si", 0.6667, 0.5, 0.5099], ["Si", 0.8333, 0.8333, 0.5099], ["Si", 0.6667, 1.0, 0.5099], ["Si", 0.8333, 0.3333, 0.5099], ["Si", 0.0, 0.6667, 0.5099], ["Si", 0.0, 0.1667, 0.5099], ["C", 0.1667, 0.6667, 0.4955], ["C", 0.3333, 0.0, 0.4955], ["C", 0.1667, 0.1667, 0.4955], ["C", 0.3333, 0.5, 0.4955], ["C", 0.5, 0.8333, 0.4955], ["C", 0.5, 0.3333, 0.4955], ["C", 0.6667, 0.6667, 0.4955], ["C", 0.8333, 0.0, 0.4955], ["C", 0.6667, 0.1667, 0.4955], ["C", 0.8333, 0.5, 0.4955], ["C", 0.0, 0.8333, 0.4955], ["C", 0.0, 0.3333, 0.4955], ["Si", 0.1667, 0.6667, 0.4525], ["Si", 0.3333, 0.0, 0.4525], ["Si", 0.1667, 0.1667, 0.4525], ["Si", 0.3333, 0.5, 0.4525], ["Si", 0.5, 0.8333, 0.4525], ["Si", 0.5, 0.3333, 0.4525], ["Si", 0.6667, 0.6667, 0.4525], ["Si", 0.8333, 0.0, 0.4525], ["Si", 0.6667, 0.1667, 0.4525], ["Si", 0.8333, 0.5, 0.4525], ["Si", 0.0, 0.8333, 0.4525], ["Si", 0.0, 0.3333, 0.4525], ["C", 1.0, 0.5, 0.4383], ["C", 0.1667, 0.8333, 0.4383], ["C", 0.0, 0.0, 0.4383], ["C", 0.1667, 0.3333, 0.4383], ["C", 0.3333, 0.6667, 0.4383], ["C", 0.3333, 0.1667, 0.4383], ["C", 0.5, 0.5, 0.4383], ["C", 0.6667, 0.8333, 0.4383], ["C", 0.5, 1.0, 0.4383], ["C", 0.6667, 0.3333, 0.4383], ["C", 0.8333, 0.6667, 0.4383], ["C", 0.8333, 0.1667, 0.4383], ["Si", 1.0, 0.5, 0.3951], ["Si", 0.1667, 0.8333, 0.3951], ["Si", 0.0, 0.0, 0.3951], ["Si", 0.1667, 0.3333, 0.3951], ["Si", 0.3333, 0.6667, 0.3951], ["Si", 0.3333, 0.1667, 0.3951], ["Si", 0.5, 0.5, 0.3951], ["Si", 0.6667, 0.8333, 0.3951], ["Si", 0.5, 1.0, 0.3951], ["Si", 0.6667, 0.3333, 0.3951], ["Si", 0.8333, 0.6667, 0.3951], ["Si", 0.8333, 0.1667, 0.3951], ["C", 0.1667, 0.6667, 0.3807], ["C", 0.3333, 0.0, 0.3807], ["C", 0.1667, 0.1667, 0.3807], ["C", 0.3333, 0.5, 0.3807], ["C", 0.5, 0.8333, 0.3807], ["C", 0.5, 0.3333, 0.3807], ["C", 0.6667, 0.6667, 0.3807], ["C", 0.8333, 0.0, 0.3807], ["C", 0.6667, 0.1667, 0.3807], ["C", 0.8333, 0.5, 0.3807], ["C", 0.0, 0.8333, 0.3807], ["C", 0.0, 0.3333, 0.3807], ["H", 0.1667, 0.6667, 0.3563], ["H", 0.3333, 0.0, 0.3563], ["H", 0.1667, 0.1667, 0.3563], ["H", 0.3333, 0.5, 0.3563], ["H", 0.5, 0.8333, 0.3563], ["H", 0.5, 0.3333, 0.3563], ["H", 0.6667, 0.6667, 0.3563], ["H", 0.8333, 0.0, 0.3563], ["H", 0.6667, 0.1667, 0.3563], ["H", 0.8333, 0.5, 0.3563], ["H", 0.0, 0.8333, 0.3563], ["H", 0.0, 0.3333, 0.3563], ["Si", 0.9938, 0.5009, 0.0005], ["Si", 0.1666, 0.8369, 0.9995], ["Si", 0.9965, 0.0046, 0.9997], ["Si", 0.1662, 0.3364, 0.9982], ["Si", 0.3295, 0.6653, 0.0011], ["Si", 0.3315, 0.1676, 0.9994], ["Si", 0.4943, 0.5007, 0.998], ["Si", 0.6659, 0.8332, 0.0008], ["Si", 0.4965, 1.0, 0.9993], ["Si", 0.6654, 0.3348, 0.9993], ["Si", 0.8312, 0.6692, 0.0003], ["Si", 0.8338, 0.1639, 0.9994], ["C", 0.1636, 0.6678, 0.0141], ["C", 0.3326, 0.0014, 0.0143], ["C", 0.1656, 0.1695, 0.0136], ["C", 0.3304, 0.5007, 0.0145], ["C", 0.4971, 0.8336, 0.014], ["C", 0.4982, 0.335, 0.0132], ["C", 0.6627, 0.6654, 0.014], ["C", 0.8305, 0.9991, 0.0155], ["C", 0.6655, 0.166, 0.0127], ["C", 0.83, 0.5011, 0.015], ["C", 0.0, 0.8374, 0.0133], ["C", 0.9981, 0.3344, 0.0133], ["Si", 0.1661, 0.6668, 0.0573], ["Si", 0.3333, 0.0003, 0.0573], ["Si", 0.1666, 0.1674, 0.0568], ["Si", 0.3329, 0.4998, 0.0573], ["Si", 0.4995, 0.8335, 0.0573], ["Si", 0.4997, 0.334, 0.0567], ["Si", 0.6656, 0.6659, 0.0571], ["Si", 0.833, 0.9998, 0.0577], ["Si", 0.6664, 0.1664, 0.0567], ["Si", 0.8325, 0.5, 0.0575], ["Si", 0.0003, 0.8344, 0.0569], ["Si", 0.9998, 0.3334, 0.0568], ["C", 0.1667, 0.5, 0.0716], ["C", 0.3333, 0.8333, 0.0716], ["C", 0.1667, 1.0, 0.0716], ["C", 0.3333, 0.3333, 0.0716], ["C", 0.5, 0.6667, 0.0716], ["C", 0.5, 0.1667, 0.0716], ["C", 0.6667, 0.5, 0.0716], ["C", 0.8333, 0.8333, 0.0716], ["C", 0.6667, 1.0, 0.0716], ["C", 0.8333, 0.3333, 0.0716], ["C", 0.0, 0.6667, 0.0716], ["C", 0.0, 0.1667, 0.0716], ["Si", 0.1667, 0.5, 0.1148], ["Si", 0.3333, 0.8333, 0.1148], ["Si", 0.1667, 1.0, 0.1148], ["Si", 0.3333, 0.3333, 0.1148], ["Si", 0.5, 0.6667, 0.1148], ["Si", 0.5, 0.1667, 0.1148], ["Si", 0.6667, 0.5, 0.1148], ["Si", 0.8333, 0.8333, 0.1148], ["Si", 0.6667, 1.0, 0.1148], ["Si", 0.8333, 0.3333, 0.1148], ["Si", 0.0, 0.6667, 0.1148], ["Si", 0.0, 0.1667, 0.1148], ["C", 0.1667, 0.6667, 0.1292], ["C", 0.3333, 0.0, 0.1292], ["C", 0.1667, 0.1667, 0.1292], ["C", 0.3333, 0.5, 0.1292], ["C", 0.5, 0.8333, 0.1292], ["C", 0.5, 0.3333, 0.1292], ["C", 0.6667, 0.6667, 0.1292], ["C", 0.8333, 0.0, 0.1292], ["C", 0.6667, 0.1667, 0.1292], ["C", 0.8333, 0.5, 0.1292], ["C", 0.0, 0.8333, 0.1292], ["C", 0.0, 0.3333, 0.1292], ["Si", 0.1667, 0.6667, 0.1722], ["Si", 0.3333, 0.0, 0.1722], ["Si", 0.1667, 0.1667, 0.1722], ["Si", 0.3333, 0.5, 0.1722], ["Si", 0.5, 0.8333, 0.1722], ["Si", 0.5, 0.3333, 0.1722], ["Si", 0.6667, 0.6667, 0.1722], ["Si", 0.8333, 0.0, 0.1722], ["Si", 0.6667, 0.1667, 0.1722], ["Si", 0.8333, 0.5, 0.1722], ["Si", 0.0, 0.8333, 0.1722], ["Si", 0.0, 0.3333, 0.1722], ["C", 1.0, 0.5, 0.1864], ["C", 0.1667, 0.8333, 0.1864], ["C", 0.0, 0.0, 0.1864], ["C", 0.1667, 0.3333, 0.1864], ["C", 0.3333, 0.6667, 0.1864], ["C", 0.3333, 0.1667, 0.1864], ["C", 0.5, 0.5, 0.1864], ["C", 0.6667, 0.8333, 0.1864], ["C", 0.5, 1.0, 0.1864], ["C", 0.6667, 0.3333, 0.1864], ["C", 0.8333, 0.6667, 0.1864], ["C", 0.8333, 0.1667, 0.1864], ["Si", 1.0, 0.5, 0.2296], ["Si", 0.1667, 0.8333, 0.2296], ["Si", 0.0, 0.0, 0.2296], ["Si", 0.1667, 0.3333, 0.2296], ["Si", 0.3333, 0.6667, 0.2296], ["Si", 0.3333, 0.1667, 0.2296], ["Si", 0.5, 0.5, 0.2296], ["Si", 0.6667, 0.8333, 0.2296], ["Si", 0.5, 1.0, 0.2296], ["Si", 0.6667, 0.3333, 0.2296], ["Si", 0.8333, 0.6667, 0.2296], ["Si", 0.8333, 0.1667, 0.2296], ["C", 0.1667, 0.6667, 0.244], ["C", 0.3333, 0.0, 0.244], ["C", 0.1667, 0.1667, 0.244], ["C", 0.3333, 0.5, 0.244], ["C", 0.5, 0.8333, 0.244], ["C", 0.5, 0.3333, 0.244], ["C", 0.6667, 0.6667, 0.244], ["C", 0.8333, 0.0, 0.244], ["C", 0.6667, 0.1667, 0.244], ["C", 0.8333, 0.5, 0.244], ["C", 0.0, 0.8333, 0.244], ["C", 0.0, 0.3333, 0.244], ["H", 0.1667, 0.6667, 0.2684], ["H", 0.3333, 0.0, 0.2684], ["H", 0.1667, 0.1667, 0.2684], ["H", 0.3333, 0.5, 0.2684], ["H", 0.5, 0.8333, 0.2684], ["H", 0.5, 0.3333, 0.2684], ["H", 0.6667, 0.6667, 0.2684], ["H", 0.8333, 0.0, 0.2684], ["H", 0.6667, 0.1667, 0.2684], ["H", 0.8333, 0.5, 0.2684], ["H", 0.0, 0.8333, 0.2684], ["H", 0.0, 0.3333, 0.2684], ["O", 0.3313, 0.1545, 0.9624], ["O", 0.373, 0.8766, 0.834], ["O", 0.4417, 0.2385, 0.8432], ["B", 0.2739, 0.5352, 0.8337], ["Hf", 0.5598, 0.5294, 0.7117], ["Hf", 0.2557, 0.0096, 0.6957], ["O", 0.0114, 0.7872, 0.7877], ["O", 0.5916, 0.9963, 0.7549], ["B", 0.8401, 0.2345, 0.8344], ["B", 0.8901, 0.7989, 0.7895], ["Hf", 0.9927, 0.1518, 0.6909], ["O", 0.467, 0.3852, 0.7983], ["O", 0.3255, 0.6657, 0.9623], ["O", 0.1613, 0.9627, 0.8444], ["O", 0.5169, 0.5131, 0.6655], ["O", 0.1994, 0.4248, 0.8136], ["O", 0.3192, 0.8285, 0.9099], ["O", 0.3255, 0.6661, 0.6612], ["O", 0.8793, 0.1669, 0.8558], ["Hf", 0.0675, 0.1059, 0.7589], ["Hf", 0.2617, 0.1565, 0.8712], ["O", 0.5967, 0.938, 0.8992], ["O", 0.4235, 0.6196, 0.8329], ["B", 0.7787, 0.3653, 0.7541], ["B", 0.131, 0.2766, 0.8185], ["B", 0.5665, 0.9174, 0.6755], ["O", 0.6887, 0.3421, 0.6616], ["O", 0.6607, 0.8351, 0.9635], ["O", 0.2638, 0.3089, 0.7543], ["O", 0.8469, 0.1483, 0.9624], ["O", 0.8572, 0.8481, 0.8711], ["O", 0.1642, 0.9934, 0.9038], ["Hf", 0.9984, 0.4992, 0.8712], ["Hf", 0.5127, 0.83, 0.9368], ["Hf", 0.7882, 0.9863, 0.8782], ["O", 0.8528, 0.1669, 0.6621], ["O", 0.8984, 0.4835, 0.7659], ["O", 0.0401, 0.1883, 0.7961], ["Hf", 0.8418, 0.4495, 0.692], ["B", 0.242, 0.3819, 0.7324], ["O", 0.4835, 0.9869, 0.9608], ["O", 0.9825, 0.0196, 0.9628], ["O", 0.1798, 0.8399, 0.9617], ["O", 0.1696, 0.8549, 0.663], ["O", 0.5966, 0.4868, 0.843], ["Hf", 0.1853, 0.5174, 0.6888], ["O", 0.5852, 0.6259, 0.755], ["O", 0.994, 0.6593, 0.9098], ["O", 0.7884, 0.3938, 0.8921], ["Hf", 0.2326, 0.9115, 0.805], ["O", 0.4506, 0.165, 0.8989], ["O", 0.5927, 0.8155, 0.788], ["O", 0.0655, 0.8291, 0.7208], ["O", 0.2309, 0.7614, 0.7757], ["O", 0.6481, 0.3066, 0.7676], ["O", 0.7817, 0.7176, 0.8084], ["Hf", 0.0521, 0.6745, 0.7531], ["O", 0.2167, 0.5843, 0.855], ["O", 0.9878, 0.5164, 0.963], ["O", 0.4392, 0.6588, 0.9068], ["O", 0.8958, 0.0634, 0.9169], ["Hf", 0.5749, 0.6237, 0.8019], ["O", 0.4722, 0.5001, 0.9613], ["O", 0.1638, 0.2253, 0.8437], ["Hf", 0.7994, 0.5124, 0.9358], ["O", 0.0706, 0.5788, 0.7132], ["O", 0.641, 0.8621, 0.6606], ["O", 0.3342, 0.1532, 0.6625], ["Hf", 0.3227, 0.4595, 0.9286], ["Hf", 0.3331, 0.0224, 0.9314], ["O", 0.8599, 0.6573, 0.6595], ["O", 0.6438, 0.5159, 0.9123], ["O", 0.7908, 0.3139, 0.7252], ["O", 0.6182, 0.8928, 0.8451], ["Hf", 0.6906, 0.8657, 0.7459], ["O", 0.7131, 0.7681, 0.7078], ["O", 0.1359, 0.4961, 0.9097], ["O", 0.5599, 0.9124, 0.7072], ["O", 0.1377, 0.0975, 0.7109], ["O", 0.732, 0.1568, 0.814], ["O", 0.215, 0.0579, 0.7731], ["O", 0.1535, 0.3338, 0.6625], ["Hf", 0.4389, 0.2335, 0.7648], ["O", 0.0122, 0.6664, 0.8507], ["O", 0.9099, 0.3808, 0.8349], ["O", 0.1742, 0.3459, 0.9612], ["O", 0.3424, 0.5065, 0.717], ["B", 0.9097, 0.0777, 0.9472], ["O", 0.1009, 0.3297, 0.7206], ["Hf", 0.5937, 0.3685, 0.8827], ["Hf", 0.8981, 0.7893, 0.6942], ["B", 0.4999, 0.3663, 0.8277], ["O", 0.8806, 0.8937, 0.7687], ["O", 0.9701, 0.9753, 0.6628], ["Hf", 0.1538, 0.6567, 0.935], ["O", 0.8303, 0.6693, 0.9635], ["O", 0.4174, 0.0263, 0.7234], ["O", 0.4341, 0.0642, 0.7915], ["O", 0.0062, 0.4862, 0.6601], ["O", 0.4839, 0.3291, 0.7236], ["O", 0.5011, 0.9835, 0.661], ["O", 0.6775, 0.3437, 0.9623], ["B", 0.5185, 0.987, 0.7289], ["Hf", 0.5593, 0.9752, 0.8058], ["O", 0.8776, 0.0496, 0.7276], ["Hf", 0.0195, 0.8198, 0.8764], ["Hf", 0.4296, 0.7795, 0.8676], ["O", 0.3392, 0.3389, 0.8968], ["O", 0.7841, 0.5774, 0.7135]]}, "structure_after_r2scan": {"lattice_angstrom": [[9.228, 5.328, 0.0], [-9.228, 5.328, 0.0], [0.0, 0.0, 43.868]], "sites_fractional": [["Si", 0.0025, 0.4974, 0.6233], ["Si", 0.1666, 0.8356, 0.625], ["Si", 0.9938, 0.9927, 0.6237], ["Si", 0.166, 0.3301, 0.624], ["Si", 0.3334, 0.6662, 0.6242], ["Si", 0.3359, 0.1651, 0.6262], ["Si", 0.5061, 0.5021, 0.6284], ["Si", 0.663, 0.8366, 0.6241], ["Si", 0.4994, 0.9967, 0.6237], ["Si", 0.6706, 0.3334, 0.626], ["Si", 0.8377, 0.6647, 0.6233], ["Si", 0.8365, 0.1663, 0.6253], ["C", 0.1671, 0.6681, 0.6108], ["C", 0.3347, 0.9996, 0.6106], ["C", 0.1659, 0.1625, 0.6117], ["C", 0.3358, 0.4984, 0.6118], ["C", 0.497, 0.8309, 0.6091], ["C", 0.5022, 0.3339, 0.6124], ["C", 0.669, 0.6693, 0.6121], ["C", 0.8318, 0.9993, 0.61], ["C", 0.6678, 0.1649, 0.6116], ["C", 0.835, 0.4974, 0.6097], ["C", 0.0012, 0.8327, 0.6094], ["C", 0.0011, 0.3312, 0.6095], ["Si", 0.1667, 0.6673, 0.5674], ["Si", 0.3336, 0.9999, 0.5674], ["Si", 0.1666, 0.1659, 0.5677], ["Si", 0.3342, 0.4995, 0.568], ["Si", 0.4991, 0.8327, 0.5667], ["Si", 0.5004, 0.3336, 0.5684], ["Si", 0.6666, 0.667, 0.568], ["Si", 0.8329, 0.9999, 0.5671], ["Si", 0.667, 0.1665, 0.5678], ["Si", 0.8334, 0.4991, 0.5671], ["Si", 0.0004, 0.8333, 0.5669], ["Si", 0.9998, 0.3326, 0.567], ["C", 0.1667, 0.5, 0.5531], ["C", 0.3333, 0.8333, 0.5531], ["C", 0.1667, 1.0, 0.5531], ["C", 0.3333, 0.3333, 0.5531], ["C", 0.5, 0.6667, 0.5531], ["C", 0.5, 0.1667, 0.5531], ["C", 0.6667, 0.5, 0.5531], ["C", 0.8333, 0.8333, 0.5531], ["C", 0.6667, 1.0, 0.5531], ["C", 0.8333, 0.3333, 0.5531], ["C", 0.0, 0.6667, 0.5531], ["C", 0.0, 0.1667, 0.5531], ["Si", 0.1667, 0.5, 0.5099], ["Si", 0.3333, 0.8333, 0.5099], ["Si", 0.1667, 1.0, 0.5099], ["Si", 0.3333, 0.3333, 0.5099], ["Si", 0.5, 0.6667, 0.5099], ["Si", 0.5, 0.1667, 0.5099], ["Si", 0.6667, 0.5, 0.5099], ["Si", 0.8333, 0.8333, 0.5099], ["Si", 0.6667, 1.0, 0.5099], ["Si", 0.8333, 0.3333, 0.5099], ["Si", 0.0, 0.6667, 0.5099], ["Si", 0.0, 0.1667, 0.5099], ["C", 0.1667, 0.6667, 0.4955], ["C", 0.3333, 0.0, 0.4955], ["C", 0.1667, 0.1667, 0.4955], ["C", 0.3333, 0.5, 0.4955], ["C", 0.5, 0.8333, 0.4955], ["C", 0.5, 0.3333, 0.4955], ["C", 0.6667, 0.6667, 0.4955], ["C", 0.8333, 0.0, 0.4955], ["C", 0.6667, 0.1667, 0.4955], ["C", 0.8333, 0.5, 0.4955], ["C", 0.0, 0.8333, 0.4955], ["C", 0.0, 0.3333, 0.4955], ["Si", 0.1667, 0.6667, 0.4525], ["Si", 0.3333, 0.0, 0.4525], ["Si", 0.1667, 0.1667, 0.4525], ["Si", 0.3333, 0.5, 0.4525], ["Si", 0.5, 0.8333, 0.4525], ["Si", 0.5, 0.3333, 0.4525], ["Si", 0.6667, 0.6667, 0.4525], ["Si", 0.8333, 0.0, 0.4525], ["Si", 0.6667, 0.1667, 0.4525], ["Si", 0.8333, 0.5, 0.4525], ["Si", 0.0, 0.8333, 0.4525], ["Si", 0.0, 0.3333, 0.4525], ["C", 1.0, 0.5, 0.4383], ["C", 0.1667, 0.8333, 0.4383], ["C", 0.0, 0.0, 0.4383], ["C", 0.1667, 0.3333, 0.4383], ["C", 0.3333, 0.6667, 0.4383], ["C", 0.3333, 0.1667, 0.4383], ["C", 0.5, 0.5, 0.4383], ["C", 0.6667, 0.8333, 0.4383], ["C", 0.5, 1.0, 0.4383], ["C", 0.6667, 0.3333, 0.4383], ["C", 0.8333, 0.6667, 0.4383], ["C", 0.8333, 0.1667, 0.4383], ["Si", 1.0, 0.5, 0.3951], ["Si", 0.1667, 0.8333, 0.3951], ["Si", 0.0, 0.0, 0.3951], ["Si", 0.1667, 0.3333, 0.3951], ["Si", 0.3333, 0.6667, 0.3951], ["Si", 0.3333, 0.1667, 0.3951], ["Si", 0.5, 0.5, 0.3951], ["Si", 0.6667, 0.8333, 0.3951], ["Si", 0.5, 1.0, 0.3951], ["Si", 0.6667, 0.3333, 0.3951], ["Si", 0.8333, 0.6667, 0.3951], ["Si", 0.8333, 0.1667, 0.3951], ["C", 0.1667, 0.6667, 0.3807], ["C", 0.3333, 0.0, 0.3807], ["C", 0.1667, 0.1667, 0.3807], ["C", 0.3333, 0.5, 0.3807], ["C", 0.5, 0.8333, 0.3807], ["C", 0.5, 0.3333, 0.3807], ["C", 0.6667, 0.6667, 0.3807], ["C", 0.8333, 0.0, 0.3807], ["C", 0.6667, 0.1667, 0.3807], ["C", 0.8333, 0.5, 0.3807], ["C", 0.0, 0.8333, 0.3807], ["C", 0.0, 0.3333, 0.3807], ["H", 0.1667, 0.6667, 0.3563], ["H", 0.3333, 0.0, 0.3563], ["H", 0.1667, 0.1667, 0.3563], ["H", 0.3333, 0.5, 0.3563], ["H", 0.5, 0.8333, 0.3563], ["H", 0.5, 0.3333, 0.3563], ["H", 0.6667, 0.6667, 0.3563], ["H", 0.8333, 0.0, 0.3563], ["H", 0.6667, 0.1667, 0.3563], ["H", 0.8333, 0.5, 0.3563], ["H", 0.0, 0.8333, 0.3563], ["H", 0.0, 0.3333, 0.3563], ["Si", 0.9952, 0.5006, 0.0007], ["Si", 0.1679, 0.8372, 0.9997], ["Si", 0.9975, 0.004, 0.0001], ["Si", 0.1668, 0.336, 0.9989], ["Si", 0.3315, 0.6652, 0.0014], ["Si", 0.3328, 0.1671, 0.9996], ["Si", 0.4953, 0.4997, 0.9982], ["Si", 0.6672, 0.8332, 0.0011], ["Si", 0.4984, 0.0, 0.9996], ["Si", 0.6672, 0.3347, 0.9994], ["Si", 0.8312, 0.668, 0.0001], ["Si", 0.835, 0.1638, 0.9998], ["C", 0.165, 0.6678, 0.014], ["C", 0.3338, 0.0012, 0.0144], ["C", 0.1668, 0.1688, 0.0137], ["C", 0.3318, 0.5004, 0.0146], ["C", 0.4985, 0.8337, 0.0142], ["C", 0.4995, 0.3345, 0.0132], ["C", 0.6637, 0.6651, 0.0139], ["C", 0.8316, 0.999, 0.0157], ["C", 0.667, 0.1661, 0.0128], ["C", 0.8313, 0.5012, 0.015], ["C", 0.0002, 0.8364, 0.0131], ["C", 0.9988, 0.3343, 0.0135], ["Si", 0.1662, 0.6668, 0.0573], ["Si", 0.3335, 0.0001, 0.0573], ["Si", 0.1668, 0.1673, 0.0569], ["Si", 0.3331, 0.4997, 0.0573], ["Si", 0.4997, 0.8334, 0.0574], ["Si", 0.5, 0.3339, 0.0567], ["Si", 0.6657, 0.6657, 0.057], ["Si", 0.833, 0.9997, 0.0578], ["Si", 0.6667, 0.1664, 0.0567], ["Si", 0.8326, 0.5, 0.0575], ["Si", 0.0002, 0.8341, 0.0569], ["Si", 0.9998, 0.3334, 0.0569], ["C", 0.1667, 0.5, 0.0716], ["C", 0.3333, 0.8333, 0.0716], ["C", 0.1667, 1.0, 0.0716], ["C", 0.3333, 0.3333, 0.0716], ["C", 0.5, 0.6667, 0.0716], ["C", 0.5, 0.1667, 0.0716], ["C", 0.6667, 0.5, 0.0716], ["C", 0.8333, 0.8333, 0.0716], ["C", 0.6667, 1.0, 0.0716], ["C", 0.8333, 0.3333, 0.0716], ["C", 0.0, 0.6667, 0.0716], ["C", 0.0, 0.1667, 0.0716], ["Si", 0.1667, 0.5, 0.1148], ["Si", 0.3333, 0.8333, 0.1148], ["Si", 0.1667, 1.0, 0.1148], ["Si", 0.3333, 0.3333, 0.1148], ["Si", 0.5, 0.6667, 0.1148], ["Si", 0.5, 0.1667, 0.1148], ["Si", 0.6667, 0.5, 0.1148], ["Si", 0.8333, 0.8333, 0.1148], ["Si", 0.6667, 1.0, 0.1148], ["Si", 0.8333, 0.3333, 0.1148], ["Si", 0.0, 0.6667, 0.1148], ["Si", 0.0, 0.1667, 0.1148], ["C", 0.1667, 0.6667, 0.1292], ["C", 0.3333, 0.0, 0.1292], ["C", 0.1667, 0.1667, 0.1292], ["C", 0.3333, 0.5, 0.1292], ["C", 0.5, 0.8333, 0.1292], ["C", 0.5, 0.3333, 0.1292], ["C", 0.6667, 0.6667, 0.1292], ["C", 0.8333, 0.0, 0.1292], ["C", 0.6667, 0.1667, 0.1292], ["C", 0.8333, 0.5, 0.1292], ["C", 0.0, 0.8333, 0.1292], ["C", 0.0, 0.3333, 0.1292], ["Si", 0.1667, 0.6667, 0.1722], ["Si", 0.3333, 0.0, 0.1722], ["Si", 0.1667, 0.1667, 0.1722], ["Si", 0.3333, 0.5, 0.1722], ["Si", 0.5, 0.8333, 0.1722], ["Si", 0.5, 0.3333, 0.1722], ["Si", 0.6667, 0.6667, 0.1722], ["Si", 0.8333, 0.0, 0.1722], ["Si", 0.6667, 0.1667, 0.1722], ["Si", 0.8333, 0.5, 0.1722], ["Si", 0.0, 0.8333, 0.1722], ["Si", 0.0, 0.3333, 0.1722], ["C", 1.0, 0.5, 0.1864], ["C", 0.1667, 0.8333, 0.1864], ["C", 0.0, 0.0, 0.1864], ["C", 0.1667, 0.3333, 0.1864], ["C", 0.3333, 0.6667, 0.1864], ["C", 0.3333, 0.1667, 0.1864], ["C", 0.5, 0.5, 0.1864], ["C", 0.6667, 0.8333, 0.1864], ["C", 0.5, 1.0, 0.1864], ["C", 0.6667, 0.3333, 0.1864], ["C", 0.8333, 0.6667, 0.1864], ["C", 0.8333, 0.1667, 0.1864], ["Si", 1.0, 0.5, 0.2296], ["Si", 0.1667, 0.8333, 0.2296], ["Si", 0.0, 0.0, 0.2296], ["Si", 0.1667, 0.3333, 0.2296], ["Si", 0.3333, 0.6667, 0.2296], ["Si", 0.3333, 0.1667, 0.2296], ["Si", 0.5, 0.5, 0.2296], ["Si", 0.6667, 0.8333, 0.2296], ["Si", 0.5, 1.0, 0.2296], ["Si", 0.6667, 0.3333, 0.2296], ["Si", 0.8333, 0.6667, 0.2296], ["Si", 0.8333, 0.1667, 0.2296], ["C", 0.1667, 0.6667, 0.244], ["C", 0.3333, 0.0, 0.244], ["C", 0.1667, 0.1667, 0.244], ["C", 0.3333, 0.5, 0.244], ["C", 0.5, 0.8333, 0.244], ["C", 0.5, 0.3333, 0.244], ["C", 0.6667, 0.6667, 0.244], ["C", 0.8333, 0.0, 0.244], ["C", 0.6667, 0.1667, 0.244], ["C", 0.8333, 0.5, 0.244], ["C", 0.0, 0.8333, 0.244], ["C", 0.0, 0.3333, 0.244], ["H", 0.1667, 0.6667, 0.2684], ["H", 0.3333, 0.0, 0.2684], ["H", 0.1667, 0.1667, 0.2684], ["H", 0.3333, 0.5, 0.2684], ["H", 0.5, 0.8333, 0.2684], ["H", 0.5, 0.3333, 0.2684], ["H", 0.6667, 0.6667, 0.2684], ["H", 0.8333, 0.0, 0.2684], ["H", 0.6667, 0.1667, 0.2684], ["H", 0.8333, 0.5, 0.2684], ["H", 0.0, 0.8333, 0.2684], ["H", 0.0, 0.3333, 0.2684], ["O", 0.3344, 0.1538, 0.9626], ["O", 0.3883, 0.8716, 0.8346], ["O", 0.4591, 0.237, 0.8426], ["B", 0.296, 0.5343, 0.8317], ["Hf", 0.5896, 0.5359, 0.7105], ["Hf", 0.2725, 0.0008, 0.6954], ["O", 0.0301, 0.7783, 0.7863], ["O", 0.6052, 0.9901, 0.7555], ["B", 0.8622, 0.2216, 0.8349], ["B", 0.91, 0.7919, 0.7874], ["Hf", 0.9901, 0.1394, 0.6901], ["O", 0.4843, 0.3778, 0.7963], ["O", 0.3292, 0.6663, 0.9626], ["O", 0.1728, 0.9621, 0.8434], ["O", 0.5247, 0.5142, 0.6653], ["O", 0.2232, 0.4329, 0.8098], ["O", 0.3285, 0.8301, 0.9113], ["O", 0.3302, 0.6653, 0.6618], ["O", 0.9023, 0.1444, 0.8534], ["Hf", 0.085, 0.102, 0.7575], ["Hf", 0.2763, 0.1589, 0.8702], ["O", 0.6057, 0.9316, 0.8989], ["O", 0.4456, 0.6163, 0.8319], ["B", 0.7977, 0.3547, 0.7554], ["B", 0.1587, 0.285, 0.8151], ["B", 0.5659, 0.9124, 0.6758], ["O", 0.6946, 0.3426, 0.6627], ["O", 0.663, 0.836, 0.9638], ["O", 0.2918, 0.29, 0.7499], ["O", 0.849, 0.1476, 0.9628], ["O", 0.865, 0.8344, 0.8727], ["O", 0.1766, 0.9914, 0.9026], ["Hf", 0.0222, 0.4981, 0.8714], ["Hf", 0.516, 0.8292, 0.9369], ["Hf", 0.799, 0.9752, 0.8787], ["O", 0.8536, 0.1662, 0.6628], ["O", 0.9169, 0.4714, 0.7674], ["O", 0.0638, 0.1942, 0.7934], ["Hf", 0.8522, 0.4385, 0.6932], ["B", 0.267, 0.3683, 0.7295], ["O", 0.4875, 0.9872, 0.9611], ["O", 0.9845, 0.019, 0.9632], ["O", 0.1837, 0.8417, 0.9619], ["O", 0.1626, 0.8519, 0.6627], ["O", 0.618, 0.4829, 0.8406], ["Hf", 0.1998, 0.5064, 0.6886], ["O", 0.6027, 0.6279, 0.7534], ["O", 0.0009, 0.6606, 0.9099], ["O", 0.8114, 0.3896, 0.8921], ["Hf", 0.2474, 0.906, 0.8051], ["O", 0.4626, 0.1699, 0.8985], ["O", 0.6229, 0.8176, 0.7885], ["O", 0.1031, 0.8136, 0.7205], ["O", 0.2528, 0.7527, 0.777], ["O", 0.6666, 0.2927, 0.7688], ["O", 0.8017, 0.7109, 0.8064], ["Hf", 0.0756, 0.661, 0.754], ["O", 0.2375, 0.5745, 0.8546], ["O", 0.9908, 0.5169, 0.963], ["O", 0.4451, 0.6547, 0.9073], ["O", 0.9004, 0.0642, 0.9172], ["Hf", 0.5945, 0.6194, 0.8006], ["O", 0.474, 0.4972, 0.9613], ["O", 0.1974, 0.2375, 0.8398], ["Hf", 0.8035, 0.5095, 0.9357], ["O", 0.0845, 0.5538, 0.7151], ["O", 0.6424, 0.8604, 0.6609], ["O", 0.3363, 0.1497, 0.6632], ["Hf", 0.32, 0.454, 0.9292], ["Hf", 0.3418, 0.0262, 0.9316], ["O", 0.8611, 0.6608, 0.6598], ["O", 0.6452, 0.4958, 0.9095], ["O", 0.8068, 0.3029, 0.7261], ["O", 0.6323, 0.8841, 0.8454], ["Hf", 0.7107, 0.8654, 0.7456], ["O", 0.7493, 0.7769, 0.7075], ["O", 0.1455, 0.5001, 0.9103], ["O", 0.5632, 0.9061, 0.7075], ["O", 0.1206, 0.0526, 0.7089], ["O", 0.7435, 0.1519, 0.8164], ["O", 0.2294, 0.0506, 0.7729], ["O", 0.1537, 0.3238, 0.6621], ["Hf", 0.4595, 0.2226, 0.7631], ["O", 0.0404, 0.6671, 0.8508], ["O", 0.9384, 0.3678, 0.8368], ["O", 0.1734, 0.3465, 0.962], ["O", 0.362, 0.4975, 0.7156], ["B", 0.9125, 0.0778, 0.9477], ["O", 0.1227, 0.31, 0.7199], ["Hf", 0.6208, 0.3589, 0.8795], ["Hf", 0.9362, 0.796, 0.6945], ["B", 0.5176, 0.3619, 0.8258], ["O", 0.9028, 0.889, 0.7669], ["O", 0.9697, 0.9733, 0.6614], ["Hf", 0.1587, 0.661, 0.9358], ["O", 0.8281, 0.6635, 0.9631], ["O", 0.4387, 0.0363, 0.7253], ["O", 0.4493, 0.058, 0.7923], ["O", 0.0149, 0.487, 0.6608], ["O", 0.5267, 0.3419, 0.7234], ["O", 0.496, 0.9774, 0.6621], ["O", 0.6822, 0.3438, 0.9624], ["B", 0.5328, 0.9861, 0.73], ["Hf", 0.5754, 0.9692, 0.8066], ["O", 0.8873, 0.0554, 0.729], ["Hf", 0.0351, 0.8178, 0.8758], ["Hf", 0.4444, 0.7722, 0.8676], ["O", 0.3106, 0.3173, 0.8988], ["O", 0.8172, 0.5824, 0.7144]]}, "definitions": "The barrier for holes is the channel's valence edge less the insulator's, and that for electrons is the insulator's conduction edge less the channel's. By our own rule, the glass's valence edge passes over one filled level for every 20 anions, which in oxides usually puts it 0.2 to 0.7 eV under the highest, and with nitrogen can put it further. Its conduction edge passes over up to as many empty levels that are spread over fewer than ten atoms.", "run_times": ["r²SCAN and HSE06 on the channel's crystal (8 atoms): 8 s on 16 vCPUs (Intel Xeon).", "melt, quench and vibrations of the glass with PET-MAD, 6 runs (114 atoms): 2,538 to 2,713 s each on 4 vCPUs (AMD EPYC).", "r²SCAN relaxation of the glass in the DFT code, 6 runs (114 atoms): 170 to 969 s each on 16 vCPUs (AMD EPYC, Intel Xeon).", "levels of the glass in the DFT code, once with HSE06 and twice with dielectric-dependent PBE0, 6 runs (114 atoms): 505 to 909 s each on 16 vCPUs (AMD EPYC, Intel Xeon).", "melt and quench of the insulator on the channel with PET-MAD, 10 runs (277 atoms): 1,124 to 2,209 s each on 16 vCPUs (AMD EPYC, Intel Xeon).", "r²SCAN relaxation of the stack in the DFT code, 10 runs (373 atoms): 252 to 742 s each on 16 vCPUs (Intel Xeon)."]}